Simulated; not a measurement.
{"material": "P4₂/mnm MgF₂(100) on P4₂/mnm IrO₂(100)", "what": "A dielectric film's permittivity, and the inverse capacitance of its ideal interface, calculated in r²SCAN+rVV10", "check_against_measurements": "The interface capacitance from this method failed its check against measurements, so it is only an ideal, abrupt interface's and shouldn't be taken for a real device's. On six measured capacitors it did worse than guessing, being about 60 m²/F too low for two of amorphous Al₂O₃, for which sapphire stood in, and from 7 too low to 9 too high for the others. The permittivities were far better than guessing, but also missed the bars that were set beforehand: the static one through a few crystals with soft modes, and the electronic one narrowly.", "cell": {"method": "Both lattices are from r²SCAN+rVV10 in VASP, and the electrode is strained to fit the film. This is the pair's smallest fit, whose faces needn't be those that would grow. The learned potential PET-MAD, with D3's dispersion, relaxed 32 placings and chose the endings and how the two lie. r²SCAN+rVV10 in our DFT code then relaxed the stack to 0.01 eV/Å, within any symmetry that it nearly had, and with the electrode's last 3 Å held where that potential left it. The DFT runs have no spin. It wasn't searched for unstable modes, and nothing tests whether the two would react.", "film": {"bulk_lattice_lengths_A": [4.586, 4.586, 3.027], "atoms": 30, "thickness_between_outer_atoms_A": 22.7, "plane_at_the_interface_before_relaxing": "1 F"}, "electrode": {"bulk_lattice_lengths_A": [4.47, 4.47, 3.159], "atoms": 18, "thickness_between_outer_atoms_A": 13.3, "plane_at_the_interface_before_relaxing": "1 O", "strain_in_the_plane": "+2.6% and −4.2%"}, "shortest_distance_across": "1.99 Å, from the electrode's O to the film's Mg"}, "definitions": "The permittivity is along the film's normal. For a film of thickness t, 1/C per area is t/(ε ε₀) plus this one interface's inverse capacitance, and a capacitor's other interface adds its own. t counts from where the film would begin if all its atoms had the density of its middle, and each Å by which that plane is moved into the film adds 11.29/ε m²/F. A negative value only means that the film acts thinner than t. The added oxide thickness is the same quantity in Å of SiO₂. The electrode's imperfect screening is included. A small part of that, the Fermi level's rise within its bands, was worked out from its levels outside the program. Here t counts from 0.30 Å above the electrode's highest atom. Our DFT code's own output counts t from the input's dielectric_boundary, midway between the two sides, and lacks that small part, so it prints another value.", "with_relaxed_ions": {"method": "r²SCAN+rVV10, on 9×6 k-points with 0.15 eV of Gaussian smearing. A charged sheet over the film draws in 3×10¹² electrons per cm², and the values come from a straight line through the potential's change in the film. The ions relax in its field, at 0 K, with the film free along its normal and in shear but clamped in its plane. Constant forces cancel those that the first relaxation left.", "program": "Our DFT code (PAW, 500 eV)", "known_error": "The permittivity was a median of 4% from measurements at room temperature, on 39 crystals, but four of the five measured above 30 came out 18 to 110% too high. The inverse capacitance failed its check, and in trials on about 40 stacks a thicker film, a tighter relaxation or an electrode's finer k-mesh moved it by up to 0.8 m²/F, but for one that then fell into another structure.", "errors_from_the_lines_bend_and_any_leak_alone": {"permittivity": 0.04, "inverse_capacitance_m2_per_F": 0.2}, "static_permittivity": 5.34, "inverse_interface_capacitance_m2_per_F": 2.4, "added_oxide_thickness_A": 0.8}, "with_frozen_ions": {"method": "r²SCAN+rVV10, on 9×6 k-points with 0.15 eV of Gaussian smearing. A charged sheet over the film draws in 3×10¹² electrons per cm², and the values come from a straight line through the potential's change in the film. The ions are frozen.", "program": "Our DFT code (PAW, 500 eV)", "known_error": "The permittivity was 5% too high on average, against 36 measured crystals. This inverse capacitance wasn't compared with measurements. A k-mesh twice as fine moved it by up to 0.3 m²/F on ten electrodes. VASP repeated it within 0.5 on five of the six stacks that had a value in both codes.", "errors_from_the_lines_bend_and_any_leak_alone": {"permittivity": 0.0002, "inverse_capacitance_m2_per_F": 0.008}, "electronic_permittivity": 1.96, "inverse_interface_capacitance_m2_per_F": 2.1, "added_oxide_thickness_A": 0.7}, "bulk_crystal": {"method": "The dielectric response of the film's bulk crystal in r²SCAN+rVV10, along the film's normal, at 0 K and in a fixed cell", "program": "our DFT code", "known_error": "Against measurements, the electronic value was 5% too high on average (41 crystals). The static one was a median of 5% off (43), but up to 60% too high where a mode is soft, and over three times too high in rutile.", "pressure_at_this_lattice_GPa": 1.2, "static_permittivity": 5.29, "electronic_permittivity": 1.96}, "structure": {"about": "As relaxed above. The first 30 atoms are the film's.", "cell_in_the_plane_A": [[3.027, 0.0], [0.0, 4.586]], "symbols": "F Mg F F Mg F F Mg F F Mg F F Mg F F Mg F F Mg F F Mg F F Mg F F Mg F O Ir O O Ir O O Ir O O Ir O O Ir O O Ir O", "positions_A": "3.03 1.62 42.48; 1.51 2.25 41.53; 3.03 3.34 40.70; 1.51 0.98 40.06; 3.03 0.02 39.21; 1.51 3.66 38.33; 0.00 1.38 37.77; 1.51 2.31 36.89; 0.00 3.24 36.00; 1.51 0.94 35.47; 0.00 0.02 34.58; 1.51 3.68 33.68; 0.00 1.39 33.16; 1.51 2.31 32.27; 0.00 3.23 31.36; 1.51 0.93 30.86; 0.00 0.02 29.95; 1.51 3.69 29.05; 0.00 1.40 28.55; 1.51 2.31 27.64; 0.00 3.22 26.74; 1.51 0.93 26.24; 0.00 0.02 25.33; 1.51 3.70 24.42; 0.00 1.41 23.93; 1.51 2.31 23.02; 0.00 3.21 22.10; 1.51 0.90 21.64; 0.00 0.04 20.72; 1.51 3.65 19.82; 1.51 4.01 6.00; 3.03 4.51 7.07; 1.51 0.87 7.95; 3.03 3.14 8.43; 1.51 2.24 9.33; 3.03 1.35 10.24; 1.51 3.65 10.69; 0.00 4.53 11.60; 1.51 0.83 12.50; 3.03 3.13 12.95; 1.51 2.24 13.85; 3.03 1.35 14.75; 1.51 3.64 15.21; 0.00 4.53 16.11; 1.51 0.84 17.00; 0.00 3.14 17.47; 1.51 2.22 18.33; 3.03 1.37 19.25"}, "run_times": ["structure search with the learned potential PET-MAD and D3 (48 atoms): 112 s on 16 vCPUs (AMD EPYC).", "r²SCAN+rVV10 relaxation of the stack in our DFT code (48 atoms): 65 s on 16 vCPUs (AMD EPYC).", "r²SCAN+rVV10 gating of the stack with frozen ions in our DFT code (48 atoms): 118 s on 16 vCPUs (AMD EPYC).", "r²SCAN+rVV10 gating of the stack with relaxed ions in our DFT code (48 atoms): 441 s on 16 vCPUs (AMD EPYC).", "r²SCAN+rVV10 dielectric response of the bulk crystal in our DFT code (6 atoms): 23 s on 16 vCPUs (AMD EPYC)."]}